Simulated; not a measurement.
{"formula": "Zr3NiPd3As4", "space_group": "Pm", "property": "Bader charges", "method": {"name": "r²SCAN, with Bader's analysis of the density", "program": "our DFT code", "known_error": "In our tests on over 100 crystals, our DFT code's and VASP's mean charges of an element differed by 0.01 e in the median, and by about 0.3 e at most, in perchlorates, where our DFT code's match a calculation with all the electrons."}, "notes": ["Sites are numbered by element in the order of the structure's list, and are given only where an element's atoms differ by 0.05 e or more.", "A Bader charge is not an oxidation state: in a salt it's usually smaller, and in an alloy it also counts how the atoms share the space.", "Our own script averages the atoms' charges, and gives any maximum of the density on a bond between two like atoms of a non-metal or metalloid to those atoms.", "Electrons between the atoms, as in an electride, count as an atom's unless the density has a maximum there."], "values": {"mean_charges_e": {"Zr": 1.66, "Ni": -0.08, "Pd": -0.51, "As": -0.84}, "charges_of_unlike_sites_e": {"Zr1": 1.67, "Zr2": 1.62, "Zr3": 1.69, "Pd1": -0.44, "Pd2": -0.53, "Pd3": -0.56, "As1": -0.73, "As2": -0.69, "As3": -0.87, "As4": -1.09}, "mean_basin_volumes_Å3": {"Zr": 14.0, "Ni": 13.6, "Pd": 18.1, "As": 21.1}}, "structure": {"cell": {"a": 6.575, "b": 3.902, "c": 7.57, "beta": 90.18}, "sites": [["Zr", "1a", 0, 0, 0], ["Zr", "1a", 0.4978, 0, 0.1448], ["Zr", "1b", 0.5661, 0.5, 0.5165], ["Ni", "1a", 0.8851, 0, 0.3759], ["Pd", "1a", 0.4082, 0, 0.766], ["Pd", "1b", 0.1734, 0.5, 0.2727], ["Pd", "1b", 0.6846, 0.5, 0.8876], ["As", "1a", 0.2696, 0, 0.4574], ["As", "1a", 0.817, 0, 0.6831], ["As", "1b", 0.2775, 0.5, 0.9474], ["As", "1b", 0.7897, 0.5, 0.2126]], "relaxed_in": "r²SCAN", "starting_structure": "a calculated one from the Open Quantum Materials Database"}, "ground_state": {"method": "r²SCAN", "program": "our DFT code", "energy_above_hull_meV_per_atom": 24, "magnetic_order": "none"}, "run_times": {"this_property": ["Our DFT code, r²SCAN single point with Bader charges (11 atoms, 450 k-points): 32 s on 16 vCPUs (Intel Xeon)."]}}